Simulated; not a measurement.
{"formula": "Tl3NiCl6", "space_group": "P2_1/c", "property": "Bader charges", "method": {"name": "r²SCAN+U+rVV10 (U = 2.4 eV on Ni), with Bader's analysis of the density", "program": "our DFT code", "known_error": "In our tests on over 100 crystals, our DFT code's and VASP's mean charges of an element differed by 0.01 e in the median, and by about 0.3 e at most, in perchlorates, where our DFT code's match a calculation with all the electrons."}, "notes": ["Sites are numbered by element in the order of the structure's list, and are given only where an element's atoms differ by 0.05 e or more.", "A Bader charge is not an oxidation state: in a salt it's usually smaller, and in an alloy it also counts how the atoms share the space.", "Our own script averages the atoms' charges, and gives any maximum of the density on a bond between two like atoms of a non-metal or metalloid to those atoms.", "Electrons between the atoms, as in an electride, count as an atom's unless the density has a maximum there.", "The values leave out spin–orbit coupling.", "The remaining notes are on the crystal's structure and ground state.", "r²SCAN+U+rVV10 can choose the wrong magnetic order, or give one to a crystal that really has none."], "caution": "The crystal's structure or ground state is in some doubt; see the notes after the results.", "values": {"mean_charges_e": {"Tl": 0.87, "Ni": 1.15, "Cl": -0.63}, "charges_of_unlike_sites_e": {"Tl1": 1.05, "Tl2": 0.78}, "mean_basin_volumes_Å3": {"Tl": 27.9, "Ni": 10.0, "Cl": 27.8}}, "structure": {"cell": {"a": 7.057, "b": 7.228, "c": 12.408, "beta": 124.72}, "sites": [["Tl", "2a", 0, 0, 0], ["Tl", "4e", 0.2647, 0.0539, 0.7513], ["Ni", "2d", 0.5, 0, 0.5], ["Cl", "4e", 0.2092, 0.0026, 0.2685], ["Cl", "4e", 0.254, 0.687, 0.0299], ["Cl", "4e", 0.3418, 0.2262, 0.0285]], "relaxed_in": "r²SCAN+U+rVV10 (U = 2.4 eV on Ni)", "starting_structure": "a calculated one from the Alexandria database"}, "ground_state": {"method": "r²SCAN+U+rVV10", "program": "our DFT code", "energy_above_hull_meV_per_atom": 67, "magnetic_order": "ferromagnetic"}, "notes_on_the_results": {"notes": ["The remaining notes are on the crystal's structure and ground state.", "The crystal comes out as a metal with its U, which suits insulators: a U favours moments, and an order of charges or orbitals that would open a gap can be missed."]}, "run_times": {"this_property": ["Our DFT code, r²SCAN+U+rVV10 single point with Bader charges (20 atoms, 200 k-points, spin-polarised): 1.8 min on 16 vCPUs (Intel Xeon)."]}}